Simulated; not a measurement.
{"title": "Electromigration barriers: the Rh vacancy on RhAl(211)", "crystal": {"formula": "RhAl", "structure": "CsCl type", "space group": "Pm-3m (221)", "r²SCAN conventional cell's edges in Å, and its angles": [2.978, 2.978, 2.978, 90.0, 90.0, 90.0]}, "face": "An ideal cut, bare and relaxed, with no search for a reconstruction or segregation. It has Al and Rh outermost.", "method": "Plane-wave PAW DFT, in a periodic slab of 64 atoms, 8.4 Å thick, with its lowest layers held, about 15 Å of vacuum and a dipole correction, at the perfect crystal's lattice at 0 K, with no spin–orbit coupling or zero-point energy. The learned potential PET-MAD proposed the starting structures, and gives none of the values. Structures and vibrations are r²SCAN's, without spin, with 0.25 eV of Gaussian smearing and k-points about 0.21 Å⁻¹ apart. Energies are single points on an interpolated mesh that is twice as fine, extrapolated from 0.15 eV of smearing to none, each with a search for lower electronic and magnetic states at 0.32 Å⁻¹. PBEsol and RPBE take those structures, scaled to their own volumes of the crystal. The smooth cutoff's middle is 450 eV in r²SCAN and 360 eV in the others. The vibrations of the saddle of hop 4, the saddle of hop 5 and the saddle of hop 6 were run separately, in 12 minutes on an H100, and aren't among its listed runs.", "lab_check": "This method missed its lab check. The main method differed from 11 measured barriers of a metal's own adatom, on faces of Al, Cu, Ir, Rh and W, by 22% on average (9 too high), and gave no value for 1 more. Our limit for passing is 20%. Vacancies, formation energies and compounds' faces are unchecked.", "our_tests": "In r²SCAN, on pure metals, larger slabs moved 47 defects' easiest barriers on average by 5% of their mean size (0.29 eV at most, and 8 by over 10%), their formation energies by 10% (0.22 eV, and 22), and 39 activation energies by 4% (0.28 eV, and 7). Denser k-points moved barriers and activation energies by under 1% on average, and δD's prefactor by up to twofold. Compounds' faces weren't tested so. A search can miss a lower form or route. ", "about": "As this defect travels it carries 1 Rh atom the other way. A migration barrier is the highest saddle of the lowest route found on which the defect advances without end, over the lowest form that has the same atoms, which needn't lie on that route. How much it carries depends on its number too, so the activation energy adds its formation energy, with atoms taken from or given to the bulk. That is an effective energy at 300 °C, with the chemical potentials that the bulk's single defects set at the exact composition. δD is its number per area in equilibrium, with its vibrations' entropy, times its diffusion coefficient and an atom's volume, on a terrace with no steps or thermal expansion. Neither δD nor the activation energy is given where it forms for under 0.15 eV in this slab, since a face with so cheap a defect wouldn't stay as it was cut. Rates are from classical harmonic transition-state theory, with the forms in equilibrium with each other, and are poor for barriers under about 0.15 eV. All methods use r²SCAN's vibrations of all the free atoms, in which any mode under 0.8 THz counts as that, but for a saddle's unstable one. Diffusion is that of a walk on the listed hops. A hop with no prefactor of its own takes that of r²SCAN's limiting one, and a form with no vibrations of its own takes the entropy of r²SCAN's lowest. The walk's count of parallel paths can be threefold off. The temperatures stand for a working chip, an accelerated test and the hottest step in making its wiring, at zero pressure. The current's force isn't calculated here. Lengths are in Å, volumes in Å³, charges in e and moments in μB. Bader charges are rough, and are left out where the program found their basins unstable.", "search": {"about": "The potential tried hops of near atoms of either element into an empty site, and of two in a chain where one alone fell back. The defect had to stay within about 5 Å across, with at most three further misplaced atoms or empty sites, and no deeper than 1.6 Å. That width left out its displaced neighbours. A second search, from another seed, went on from the first. It sought no saddle over 7 eV. r²SCAN screened the likely hops by single points, and refined the lowest routes by climbing-image elastic bands.", "on the potential": {"forms": 28, "elastic bands": 405}, "in r²SCAN": {"single points": 30, "relaxations": 7, "elastic bands": 8}}, "effective formation energy of its lowest form, eV": {"r²SCAN": -0.02, "PBEsol": -0.02, "RPBE": 0.08, "spread": "0.10 eV"}, "supercell": [[8.4246, -5.159, 0.0], [8.4246, 5.159, 0.0], [0.0, 0.0, 24.0]], "top layers of the clean face, in r²SCAN": {"Al": {"mean Bader charge": 1.79}, "Rh": {"mean Bader charge": -1.98}}, "forms, with energies over each method's lowest": [{"form": 1, "energy, eV": {"r²SCAN": 0.0, "PBEsol": 0.0, "RPBE": 0.0}, "in r²SCAN": {"parts": [{"part": "Rh vacancy", "site's depth under the top": 0.1, "neighbours": {"Al": "1 at 2.34, 2 at 2.46, 1 at 2.52, 1 at 2.79", "Rh": "1 at 2.83, 2 at 2.93"}, "neighbours in the perfect cell": {"Al": "1 at 2.43, 2 at 2.46, 1 at 2.57, 1 at 2.59", "Rh": "1 at 2.90, 2 at 2.94"}, "neighbours' mean Bader charges": {"Al": 1.79, "Rh": -2.35}}], "structure": {"elements, in order": "Al12Rh12Al20Rh19", "positions": [[2.1061, 0.8598, 6.5], [8.4246, -2.5795, 7.716], [10.5307, -0.8598, 8.932], [6.3184, 0.8598, 6.5], [4.2123, 2.5795, 7.716], [14.743, -0.8598, 8.932], [10.5307, 0.8598, 6.5], [8.4246, 2.5795, 7.716], [2.1061, -0.8598, 8.932], [14.743, 0.8598, 6.5], [4.2123, -2.5795, 7.716], [6.3184, -0.8598, 8.932], [10.5307, -1.7197, 6.5], [0.0, 0.0, 7.716], [10.5307, -3.4393, 8.932], [6.3184, 3.4393, 6.5], [4.2123, 0.0, 7.716], [6.3184, 1.7197, 8.932], [10.5307, 3.4393, 6.5], [8.4246, 0.0, 7.716], [10.5307, 1.7197, 8.932], [6.3184, -1.7197, 6.5], [12.6369, 0.0, 7.716], [6.3184, -3.4393, 8.932], [8.4246, -4.3308, 10.1131], [10.5227, -2.615, 11.3862], [8.4248, -0.8808, 12.5595], [2.0952, 0.7486, 13.8599], [8.4246, -2.4384, 14.8622], [4.2069, 0.8234, 10.1024], [6.3194, 2.5447, 11.3738], [12.6339, -0.9052, 12.5601], [6.3033, 0.7719, 13.8809], [4.2181, 2.5138, 14.9089], [8.4246, 0.8271, 10.0954], [10.5297, 2.5448, 11.3738], [8.4246, 4.2773, 12.6571], [10.5459, 0.7716, 13.8808], [8.4245, 2.561, 14.8362], [12.6424, 0.8234, 10.1024], [6.3265, -2.615, 11.3861], [4.2153, -0.9052, 12.5601], [14.754, 0.7488, 13.8599], [12.6317, 2.5139, 14.9087], [8.4246, -1.7536, 10.1536], [2.0914, -0.0313, 11.3462], [8.4245, -3.5274, 12.5881], [10.5304, -1.8465, 13.7883], [12.6389, -1.7507, 10.1514], [6.3178, -0.0291, 11.3438], [4.2084, 1.6628, 12.5089], [6.3369, 3.343, 13.7572], [4.1949, -0.0685, 14.8325], [8.4245, 3.4117, 10.1544], [10.5314, -0.029, 11.3438], [8.4244, 1.6733, 12.5003], [10.5127, 3.3423, 13.7576], [8.4246, 0.0174, 14.8477], [4.2104, -1.7507, 10.1514], [14.758, -0.0316, 11.3465], [12.6409, 1.6628, 12.5088], [6.3189, -1.8461, 13.7882], [12.6543, -0.0685, 14.8324]]}}}, {"form": 2, "energy, eV": {"r²SCAN": 1.02, "PBEsol": 1.11, "RPBE": 0.85}, "in r²SCAN": {"parts": [{"part": "Rh vacancy", "site's depth under the top": 1.1}]}}, {"form": 3, "energy, eV": {"r²SCAN": 2.14, "PBEsol": 2.34, "RPBE": 1.78}, "in r²SCAN": {"parts": [{"part": "Rh vacancy", "site's depth under the top": 1.1}, {"part": "Rh vacancy", "site's depth under the top": 0.1}, {"part": "Rh adatom", "height over the top": 1.06, "straight beneath": "Rh, 7.0 down", "neighbours": {"Al": "1 at 2.35, 1 at 2.37, 1 at 2.42", "Rh": "1 at 2.81"}}], "the parts' distances from each other": [4.14, 2.76, 3.05]}}, {"form": 4, "energy, eV": {"r²SCAN": 2.21, "PBEsol": 2.08, "RPBE": 2.04}, "in r²SCAN": {"parts": [{"part": "Rh vacancy", "site's depth under the top": 0.1}, {"part": "Al on Rh's site", "site's depth under the top": 0.1}, {"part": "Rh on Al's site", "site's depth under the top": 1.0}], "the parts' distances from each other, from an antisite's lattice site": [4.21, 2.46, 2.46]}}, {"form": 5, "energy, eV": {"r²SCAN": 2.34, "PBEsol": 2.37, "RPBE": 2.02}, "in r²SCAN": {"parts": [{"part": "Rh vacancy", "site's depth under the top": 0.1}, {"part": "Rh vacancy", "site's depth under the top": 0.1}, {"part": "Rh adatom", "height over the top": 1.03, "straight beneath": "Al, 7.0 down", "neighbours": {"Rh": "1 at 2.48", "Al": "2 at 2.56, 1 at 2.72"}}], "the parts' distances from each other": [4.21, 2.63, 2.63]}}, {"form": 6, "energy, eV": {"r²SCAN": 2.37, "PBEsol": 2.35, "RPBE": 2.04}, "in r²SCAN": {"parts": [{"part": "Rh vacancy", "site's depth under the top": 1.1}, {"part": "Rh vacancy", "site's depth under the top": 0.1}, {"part": "Rh on Al's site", "site's depth under the top": 0.0}, {"part": "Al adatom", "height over the top": 0.51, "straight beneath": "Al, 6.5 down", "neighbours": {"Rh": "1 at 2.32, 1 at 2.44, 1 at 2.49", "Al": "1 at 2.70, 1 at 2.75"}}], "the parts' distances from each other, from an antisite's lattice site": [4.14, 2.52, 1.73, 2.59, 4.49, 2.53]}}], "hops, with energies likewise": [{"hop": 1, "from form": 4, "to form": 4, "moves": ["Al goes 3.67 Å, from Rh's site to Rh's site"], "saddle, eV": {"r²SCAN": 2.34, "PBEsol": 2.21, "RPBE": 2.18}}, {"hop": 2, "from form": 3, "to form": 1, "moves": ["Rh goes 2.74 Å, from off the sites to Rh's site"], "saddle, eV": {"r²SCAN": 2.46, "PBEsol": 2.61, "RPBE": 2.09}}, {"hop": 3, "from form": 1, "to form": 5, "moves": ["Rh goes 2.62 Å, from Rh's site to off the sites"], "saddle, eV": {"r²SCAN": 2.45, "PBEsol": 2.5, "RPBE": 2.16}, "r²SCAN Vineyard prefactor from form 1, THz": 17.0}, {"hop": 4, "from form": 1, "to form": 2, "moves": ["Rh goes 2.93 Å, from Rh's site to Rh's site"], "saddle, eV": {"r²SCAN": 2.53, "PBEsol": 2.56, "RPBE": 2.22}, "r²SCAN Vineyard prefactor from form 1, THz": 44.0}, {"hop": 5, "from form": 1, "to form": 4, "moves": ["Al goes 2.44 Å, from Al's site to Rh's site", "Rh goes 2.29 Å, from Rh's site to Al's site"], "saddle, eV": {"r²SCAN": 2.62, "PBEsol": 2.51, "RPBE": 2.38}, "r²SCAN Vineyard prefactor from form 1, THz": 38.0}, {"hop": 6, "from form": 6, "to form": 2, "moves": ["Al goes 2.55 Å, from off the sites to Al's site", "Rh goes 2.47 Å, from Al's site to Rh's site"], "saddle, eV": {"r²SCAN": 3.03, "PBEsol": 3.04, "RPBE": 2.57}, "r²SCAN Vineyard prefactor from form 1, THz": 370.0}, {"hop": 7, "from form": 3, "to form": 6, "moves": ["Al goes 2.14 Å, from Al's site to off the sites", "Rh goes 2.31 Å, from off the sites to Al's site"], "saddle, eV": {"r²SCAN": 3.08, "PBEsol": 3.23, "RPBE": 2.65}, "r²SCAN Vineyard prefactor from form 1, THz": 92.0}, {"hop": 8, "from form": 2, "to form": 3, "moves": ["Rh goes 3.02 Å, from Rh's site to off the sites"], "saddle, eV": {"r²SCAN": 3.11, "PBEsol": 3.21, "RPBE": 2.69}, "r²SCAN Vineyard prefactor from form 1, THz": 210.0}], "directions": {"along [01-1]": {"the hops in one period of r²SCAN's route, each in some orientation and sense": [3, 3], "limiting hop": {"r²SCAN": 3, "PBEsol": 3, "RPBE": 3}, "migration barrier, eV": {"r²SCAN": 2.45, "PBEsol": 2.5, "RPBE": 2.16, "spread": "0.34 eV, or 14% of their mean size"}, "rates": {"r²SCAN unstable mode, i THz": 1.5, "r²SCAN Vineyard prefactor from form 1, in the fixed cell, THz": 17.0, "log10 of the passages over one such saddle each way, per second, over the number of defects in the lowest form": {"100 °C": {"r²SCAN": -19.8, "PBEsol": -20.5, "RPBE": -15.9, "spread": 4.6}, "300 °C": {"r²SCAN": -8.3, "PBEsol": -8.7, "RPBE": -5.7, "spread": 3.0}, "400 °C": {"r²SCAN": -5.1, "PBEsol": -5.5, "RPBE": -2.9, "spread": 2.6}}}, "log10 of the defect's own diffusion coefficient at 300 °C, in cm²/s": {"r²SCAN": -23.2, "PBEsol": -23.2, "RPBE": -20.5}, "limiting saddle, in r²SCAN": {"moving atoms": [{"element": "Rh", "off the straight line": 0.21, "neighbours": {"Al": "1 at 2.44, 1 at 2.49", "Rh": "1 at 2.50"}, "Bader charge": -1.04, "moment": 0.67}], "structure": {"elements, in order": "Al12Rh12Al20Rh19", "positions": [[2.1061, 0.8598, 6.5], [8.4246, -2.5795, 7.716], [10.5307, -0.8598, 8.932], [6.3184, 0.8598, 6.5], [4.2123, 2.5795, 7.716], [14.743, -0.8598, 8.932], [10.5307, 0.8598, 6.5], [8.4246, 2.5795, 7.716], [2.1061, -0.8598, 8.932], [14.743, 0.8598, 6.5], [4.2123, -2.5795, 7.716], [6.3184, -0.8598, 8.932], [10.5307, -1.7197, 6.5], [0.0, 0.0, 7.716], [10.5307, -3.4393, 8.932], [6.3184, 3.4393, 6.5], [4.2123, 0.0, 7.716], [6.3184, 1.7197, 8.932], [10.5307, 3.4393, 6.5], [8.4246, 0.0, 7.716], [10.5307, 1.7197, 8.932], [6.3184, -1.7197, 6.5], [12.6369, 0.0, 7.716], [6.3184, -3.4393, 8.932], [8.433, -4.3312, 10.1185], [10.5335, -2.626, 11.392], [8.422, -0.8808, 12.5525], [2.186, 0.7396, 13.9415], [8.4101, -2.4295, 14.859], [4.2025, 0.8285, 10.1123], [6.3089, 2.5418, 11.3745], [12.6383, -0.8752, 12.5667], [6.2881, 0.75, 13.849], [4.219, 2.7098, 14.8754], [8.4177, 0.8235, 10.096], [10.53, 2.5245, 11.3141], [8.4026, 4.2766, 12.6311], [10.5342, 0.7707, 13.8634], [8.4507, 2.5809, 14.88], [12.6423, 0.8321, 10.1094], [6.3313, -2.6236, 11.379], [4.2148, -0.884, 12.6297], [14.7638, 0.7576, 13.8594], [12.6106, 2.6686, 14.9316], [8.4243, -1.7545, 10.1551], [2.1087, -0.0384, 11.3619], [8.4468, -3.5381, 12.5924], [10.5311, -1.8549, 13.7943], [12.6401, -1.7439, 10.15], [6.3024, -0.0351, 11.3437], [4.2129, 1.6383, 12.5649], [6.3379, 3.3186, 13.7695], [2.669, -0.8006, 15.836], [8.4201, 3.4176, 10.1455], [10.5329, -0.0397, 11.3448], [8.4137, 1.6693, 12.4784], [10.4561, 3.3189, 13.6553], [8.4068, 0.0325, 14.8328], [4.2155, -1.7446, 10.1492], [14.7552, -0.0315, 11.3536], [12.6349, 1.6923, 12.5169], [6.3032, -1.8296, 13.7485], [12.6557, 0.0342, 14.8436]]}}}, "across [01-1]": {"the hops in one period of r²SCAN's route, each in some orientation and sense": [7, 6, 4, 2], "limiting hop": {"r²SCAN": 7, "PBEsol": 8, "RPBE": 7}, "migration barrier, eV": {"r²SCAN": 3.08, "PBEsol": 3.21, "RPBE": 2.65, "spread": "0.56 eV, or 19% of their mean size"}, "rates": {"r²SCAN unstable mode, i THz": 1.7, "r²SCAN Vineyard prefactor from form 1, in the fixed cell, THz": 92.0, "prefactor in a method with another limiting hop or lowest form, from r²SCAN's vibrations of those, as used, THz": {"PBEsol": 210.0}, "log10 of the passages over one such saddle each way, per second, over the number of defects in the lowest form": {"100 °C": {"r²SCAN": -27.6, "PBEsol": -29.0, "RPBE": -21.8, "spread": 7.2}, "300 °C": {"r²SCAN": -13.1, "PBEsol": -13.9, "RPBE": -9.3, "spread": 4.6}, "400 °C": {"r²SCAN": -9.1, "PBEsol": -9.7, "RPBE": -5.8, "spread": 3.9}}}, "log10 of the defect's own diffusion coefficient at 300 °C, in cm²/s": {"r²SCAN": -27.0, "PBEsol": -28.1, "RPBE": -23.3}, "limiting saddle, in r²SCAN": {"moving atoms": [{"element": "Al", "off the straight line": 0.4, "neighbours": {"Rh": "1 at 2.32, 2 at 2.43", "Al": "1 at 2.61, 1 at 2.73"}, "Bader charge": 1.57}, {"element": "Rh", "off the straight line": 0.18, "neighbours": {"Al": "1 at 2.32, 1 at 2.34, 1 at 2.45"}, "Bader charge": -1.53}], "structure": {"elements, in order": "Al12Rh12Al20Rh19", "positions": [[2.1061, 0.8598, 6.5], [8.4246, -2.5795, 7.716], [10.5307, -0.8598, 8.932], [6.3184, 0.8598, 6.5], [4.2123, 2.5795, 7.716], [14.743, -0.8598, 8.932], [10.5307, 0.8598, 6.5], [8.4246, 2.5795, 7.716], [2.1061, -0.8598, 8.932], [14.743, 0.8598, 6.5], [4.2123, -2.5795, 7.716], [6.3184, -0.8598, 8.932], [10.5307, -1.7197, 6.5], [0.0, 0.0, 7.716], [10.5307, -3.4393, 8.932], [6.3184, 3.4393, 6.5], [4.2123, 0.0, 7.716], [6.3184, 1.7197, 8.932], [10.5307, 3.4393, 6.5], [8.4246, 0.0, 7.716], [10.5307, 1.7197, 8.932], [6.3184, -1.7197, 6.5], [12.6369, 0.0, 7.716], [6.3184, -3.4393, 8.932], [8.4161, -4.3206, 10.1415], [10.5241, -2.5947, 11.418], [8.4807, -0.9695, 12.6401], [2.0867, 0.7567, 13.6935], [10.5862, -0.8411, 15.7771], [4.2176, 0.8156, 10.1006], [6.3228, 2.5412, 11.3754], [12.5838, -0.927, 12.5823], [6.2583, 0.7655, 13.8821], [4.0336, 2.5308, 14.9049], [8.4231, 0.8217, 10.0968], [10.5254, 2.547, 11.3616], [8.3854, 4.2664, 12.6676], [10.5368, 0.8485, 13.7915], [8.4209, 2.4576, 14.8497], [12.6383, 0.8215, 10.1037], [6.3275, -2.613, 11.3867], [4.242, -0.9201, 12.5706], [14.8365, 0.7867, 13.8427], [12.597, 2.5643, 14.9091], [8.4393, -1.7506, 10.1563], [2.0953, -0.0242, 11.3211], [8.4231, -3.5045, 12.5788], [10.1582, 7.2061, 15.6082], [12.6311, -1.7527, 10.1526], [6.3467, -0.0403, 11.3338], [4.2151, 1.6659, 12.4817], [6.2891, 3.3209, 13.7686], [4.1087, -0.031, 14.844], [8.4214, 3.4093, 10.1631], [10.5217, -0.0321, 11.336], [8.4075, 1.6343, 12.5128], [10.4846, 3.3539, 13.7097], [8.4665, -0.0711, 14.8765], [4.2122, -1.7555, 10.1564], [14.7334, -0.0448, 11.347], [12.6378, 1.639, 12.5145], [6.2994, -1.819, 13.7568], [12.6779, -0.0296, 14.8575]]}}}}, "for reference, copper's vacancy on (111), calculated alike": {"migration barrier, eV": {"r²SCAN": 0.74, "PBEsol": 0.75, "RPBE": 0.63}, "activation energy, with its formation, eV": {"r²SCAN": 1.61, "PBEsol": 1.68, "RPBE": 1.35}}, "doubts": ["In r²SCAN the Rh vacancy on (211) forms for under 0.15 eV, so in equilibrium this face wouldn't stay as it was cut.", "Some of these results are doubtful; see the notes after them."], "notes_on_the_results": {"doubts": ["The search found other magnetic states, lower by up to 0.03 eV in r²SCAN. Their energies are used, but their structures weren't relaxed again. r²SCAN tends to overstate metals' magnetism.", "In r²SCAN the Al adatom on (211) forms for under 0.15 eV, so in equilibrium this face wouldn't stay as it was cut."]}, "run_times": ["r²SCAN relaxation of the crystal, and its stresses in each functional, in the DFT code (2 atoms): 15 s on 16 vCPUs (AMD EPYC).", "r²SCAN relaxation of the clean face in the DFT code (16 atoms): 15 s on 16 vCPUs (AMD EPYC).", "r²SCAN relaxation, 8 runs (63 to 64 atoms): 8 to 19 s each on one H100.", "r²SCAN single point, with a search for lower electronic states, in the DFT code, 15 runs (63 to 64 atoms): 16 to 27 s each on one H100.", "PBEsol single point, with a search for lower electronic states, in the DFT code, 15 runs (63 to 64 atoms): 12 to 21 s each on one H100.", "RPBE single point, with a search for lower electronic states, in the DFT code, 15 runs (63 to 64 atoms): 12 to 27 s each on one H100.", "r²SCAN vibrations in the DFT code (64 atoms): 55 s on one H100.", "search for forms and paths on a learned potential, 3 runs (63 atoms): 431 to 633 s each on 16 vCPUs (AMD EPYC, Intel Xeon).", "r²SCAN single points on proposed structures in the DFT code, 7 runs (63 atoms): 7 to 21 s each on one H100.", "r²SCAN climbing-image elastic band in the DFT code, 8 runs (63 atoms): 20 to 40 s each on one H100.", "r²SCAN vibrations, for some of the atoms, in the DFT code, 11 runs (63 atoms): 74 to 91 s each on one H100."]}